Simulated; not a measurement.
{"formula": "PON", "space_group": "Cc", "property": "spin–orbit splittings at the band edges", "method": {"name": "r²SCAN with spin–orbit coupling", "program": "dft", "known_error": "In our tests on 11 semiconductors with no atom heavier than tellurium, r²SCAN's split-off energies were typically 5% under the measured ones (in Carrier and Wei, arXiv:cond-mat/0403409), while its gaps are usually too narrow, and its spin splittings have had only one test against measurement (Sakano et al., arXiv:1205.3005)."}, "notes": ["The bands, and so the gap, were made self-consistent with spin–orbit coupling, with no atom moved.", "Coordinates of k are in the reciprocal axes of the conventional cell.", "The remaining notes are on the crystal's structure and ground state.", "The gap in r²SCAN is typically 20 to 30% too narrow, by our tests."], "structure": {"cell": {"a": 13.091, "b": 4.761, "c": 8.366, "beta": 127.1}, "sites": [["P", "4a", 0, 0.0542, 0], ["P", "4a", 0.1648, 0.2301, 0.4216], ["P", "4a", 0.3358, 0.2571, 0.0776], ["O", "4a", 0.1024, 0.1751, 0.5358], ["O", "4a", 0.2148, 0.4576, 0.9992], ["O", "4a", 0.3859, 0.3584, 0.9549], ["N", "4a", 0.0589, 0.2383, 0.1901], ["N", "4a", 0.2839, 0.0443, 0.5039], ["N", "4a", 0.4456, 0.2821, 0.3043]], "relaxed_in": "r²SCAN", "starting_structure": "a calculated one from the Alexandria database"}, "values": {"r²SCAN_gap_without_the_coupling_eV": 5.79, "r²SCAN_gap_with_the_coupling_eV": 5.79, "valence_top_at": "zone-boundary point k = (1, 0, 0)", "conduction_bottom_at": "Γ", "valence_spin_splitting_meV": 0, "valence_spin_splitting_coefficient_α_eV_Å": "under 0.05", "conduction_spin_splitting_meV": 0, "conduction_spin_splitting_coefficient_α_eV_Å": "under 0.05"}, "ground_state": {"method": "r²SCAN", "program": "dft", "energy_above_hull_meV_per_atom": 24, "magnetic_order": "none"}, "notes_on_the_results": {"notes": ["Without the coupling, neither edge is a threefold level that lies clear of the other bands, so no split-off energy is given.", "Spins at the valence edge: the band's two branches lie within 1 meV of each other. Near the zone-boundary point k = (1, 0, 0) they have no splitting that is linear in k, or one with a coefficient under 0.05 eV Å.", "Spins at the conduction edge: the band's two branches lie within 1 meV of each other. Near Γ they have no splitting that is linear in k, or one with a coefficient under 0.05 eV Å. The fit gives about 0.010, which is too small to be resolved here.", "The remaining notes are on the crystal's structure and ground state.", "The crystal lies 24 meV per atom above another structure of this formula, one from the Materials Project in space group I2_12_12_1."]}, "run_times": {"this_property": ["r²SCAN+SOC single point with band energies (18 atoms, 45 k-points, with a search for the band edges over many further k-points): 27 s on 16 vCPUs (AMD EPYC)."]}}